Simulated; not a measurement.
{"step": "CH3C(CH)N* → CH3CN* + CH*", "face": "Mo(110)", "about": "Part of a network of reactions for the thermal atomic layer deposition of Mo on itself. The slab was cut from the crystal at rev-vdW-DF2's lattice (a = 3.149 Å), and is 6.7 Å thick, with its lowest 50% of atoms held. In rev-vdW-DF2's tests of this slab with Cl, CO and an adatom, a finer k-mesh than the energies' moved an energy of adsorption by up to 0.03 eV (1.5%), a wider cell (where the site was the same) by 0.02 eV (0.8%), and more held layers by 0.02 eV (0.9%), where the percentages are of those energies' mean size. ", "method": "Plane-wave PAW DFT in our DFT code. rev-vdW-DF2 made the structures and vibrations, from starts that learned potentials proposed, and r²SCAN+rVV10, optB88-vdW and RPBE are single points on those structures. optB88-vdW is close kin to rev-vdW-DF2, so their agreement shows little, and RPBE has no dispersion, so it binds large fragments too weakly. A star marks what is adsorbed. Each fragment is alone in its cell on a clean face, where a film that grows is crowded and rough. Energies are electronic, with no zero-point energy unless they say so. The slab is Mo64, with its lowest 32 atoms held, in a cell of 1.12 nm² by 25 Å, with a dipole correction. Its k-mesh is 2×2 shifted for structures and 3×3 for energies, which are extrapolated from a Gaussian smearing of 0.2 eV. Each energy had a search for lower electronic states. rev-vdW-DF2's also tested for a magnet, and the other methods have spin only where it found one. Wavenumbers are with the slab held still, so by the reduced mass the stretch of a bond to one of its atoms is too low, by up to about half where that atom is much the lighter. Reactants and products are each at their lowest found, and apart, from runs that aren't among those timed here. Atoms count as bonded within 1.22 times the sum of their covalent radii plus 0.1 Å, and hollows of different stacking aren't told apart.", "search": "The learned potential PET-MAD began 18 scans and 40 guesses with the bonds half made, and refined the lowest, which it also tried at 24 other places. Another learned potential climbed from 32 copies of the lowest tops. DFT tried 1 of the lowest paths, and a lower one may exist. Moves between sites and conformers are taken to be faster than the step. One calculator jumped between all these structures, which is the likely cause of any warning on its trajectory's energy.", "known_errors": ["Against 15 barriers of small molecules on Ru, Rh, Ir and NiAl, derived from measurements (three are those of functionals that match molecular beams, one of them RPBE), the mean absolute error was 0.41 eV (46% of the mean size) in rev-vdW-DF2, 0.50 (55%) in r²SCAN+rVV10, 0.35 (39%) in optB88-vdW and 0.16 (18%) in RPBE. On average rev-vdW-DF2 put the 7 from the gas 0.56 eV (77%) too low, the 5 splittings on the surface 0.29 eV (31%) too low and the 3 recombinations 0.28 eV (22%) too high. In rev-vdW-DF2, 29 differences between them of over 0.2 eV (0.87 on average) were 58% off, and 86% had the right sign. So rev-vdW-DF2 missed our pass mark (0.2 eV and 25%, with differences under 50% off and 85% right in sign). RPBE met it. Trends between faces are barely tested. No measured case had a halogen, a precursor or a large ligand, or was on Mo or a silicide.", "A random 162 steps were searched again on PET-MAD alone, about three times as hard and from another seed. In rev-vdW-DF2 its top was over 0.1 eV lower (about 14% of a typical barrier) in 24, and that much higher in 11. Only 10 of the lower ones were converged saddles that lead to the products, and those were at most 0.5 eV lower.", "As a test of the program alone, VASP made r²SCAN+rVV10 single points on the same structures for 1099 steps of smaller fragments without spin. Its barriers differed from our DFT code's by a mean 0.004 eV (0.6% of their mean size), and by at most 0.03."], "outcome": "The top is a saddle that was converged on DFT's forces, with a negative curvature along its mode. DFT relaxations from its two sides gave the structures before and after it. Those could stop at 0.05 eV/Å, so either may be a shelf and no true minimum.", "top_above_the_reactants_eV": {"rev-vdW-DF2": 0.61, "r²SCAN+rVV10": 0.57, "optB88-vdW": 0.69, "RPBE": 0.69, "range": "0.12 eV, 19% of their mean size (0.12 eV without RPBE)"}, "reaction_energy_eV": {"rev-vdW-DF2": -0.65, "r²SCAN+rVV10": -0.81, "optB88-vdW": -0.59, "RPBE": -0.64, "range": "0.22 eV, 33% of their mean size (0.22 eV without RPBE)", "signs": "agree"}, "rates": {"about": "By transition-state theory, at kT/h over the highest in free energy of the top and the two sides, with no tunnelling, diffusion or count of equivalent paths. Where two fragments meet, a constant is per site, and is to be multiplied by both coverages. The adsorbate's atoms vibrate harmonically on a rigid slab, with imaginary modes and those under 50 cm⁻¹ raised to that, which understates the entropy of what is loosely bound.", "°C": [200, 300, 400], "forward": {"rev-vdW-DF2_zero_point_change_to_the_top_eV": -0.1, "rev-vdW-DF2_prefactor_over_the_top_at_300_°C_per_s": "6.6e+12", "log10_rate_constant_per_s": {"rev-vdW-DF2": [7.2, 8.3, 9.0], "r²SCAN+rVV10": [7.7, 8.7, 9.4], "optB88-vdW": [6.5, 7.6, 8.5], "RPBE": [6.4, 7.6, 8.4], "range": [1.3, 1.1, 1.0], "range_without_RPBE": [1.2, 1.1, 0.9]}}, "backward": {"rev-vdW-DF2_zero_point_change_to_the_top_eV": 0.01, "rev-vdW-DF2_prefactor_over_the_top_at_300_°C_per_s": "3.8e+12", "log10_rate_constant_per_s": {"rev-vdW-DF2": [-1.0, 1.4, 3.1], "r²SCAN+rVV10": [-2.1, 0.4, 2.2], "optB88-vdW": [-1.1, 1.3, 3.0], "RPBE": [-1.7, 0.8, 2.6], "range": [1.1, 1.0, 0.9], "range_without_RPBE": [1.1, 1.0, 0.9]}}}, "in_rev-vdW-DF2": {"apart": {"CH3C(CH)N*": "C to 2 Mo; C to 1 Mo; N to 3 Mo", "CH3CN*": "C to 3 Mo; N to 3 Mo", "CH*": "C to 4 Mo"}, "along_the_path": {"before": {"eV_against_the_top_on_the_structures_mesh": -0.41, "parting_C1–C3_Å": 1.48, "bonded": "C to 3 Mo (×2); N to 3 Mo"}, "top": {"eV_against_the_top_on_the_structures_mesh": 0.0, "parting_C1–C3_Å": 1.95, "bonded": "C to 3 Mo (×2); N to 3 Mo"}, "after": {"eV_against_the_top_on_the_structures_mesh": -0.84, "parting_C1–C3_Å": 2.96, "bonded": "C to 3 Mo (×2); N to 3 Mo"}}, "at_the_top": {"bonds_to_the_slab_Å": {"C1–Mo(s)": [2.13, 2.14, 2.29], "C3–Mo(s)": [2.32, 2.33, 2.48], "N8–Mo(s)": [2.07, 2.12, 2.13]}, "own_bonds_Å": {"C1–H2": 1.1, "C3–C4": 1.51, "C4–H5": 1.1, "C4–H6": 1.1, "C4–H7": 1.1, "C3–N8": 1.39}, "bader_charge_e": -1.84, "bader_charges_e": {"C1": -0.85, "H2": 0.07, "C3": 0.09, "C4": 0.04, "H5": 0.03, "H6": 0.02, "H7": 0.02, "N8": -1.26}, "work_function_eV": {"clean": 4.84, "with_it": 4.41}, "d_band_centre_of_the_bonded_atoms_when_clean_eV": -0.21, "largest_move_of_a_slab_atom_Å": 0.15, "wavenumbers_cm-1": "365i 133 174 223 275 294 350 395 413 546 550 661 863 889 993 1036 1176 1342 1418 1420 2927 2990 3011 3031", "structure_Å": "C1 0.00 0.00 1.40; H2 0.03 -0.28 2.46; C3 -0.03 1.92 1.72; C4 0.35 2.04 3.18; H5 0.50 3.11 3.41; H6 1.29 1.51 3.39; H7 -0.44 1.66 3.84; N8 -1.16 2.61 1.31; Mo(s) -0.63 -1.56 0.06; Mo(s) -1.61 0.95 0.07; Mo(s) 1.33 1.02 0.07; Mo(s) 0.31 3.51 0.06; Mo(s) -2.50 3.61 0.08"}}, "run_times": ["a search for a fragment's poses with the learned potential PET-MAD (72 atoms): 186 s on 16 vCPUs (AMD EPYC).", "a search for a step's saddles with the learned potential PET-MAD (72 atoms): 190 s on 16 vCPUs (AMD EPYC).", "rev-vdW-DF2 search for a saddle and its ends in our DFT code, with the learned potential PET-MAD choosing the steps (72 atoms): 423 s on 16 vCPUs (AMD EPYC).", "rev-vdW-DF2 relaxation of a slab in our DFT code (64 atoms): 29 s on 16 vCPUs (AMD EPYC).", "rev-vdW-DF2 single point on a slab in our DFT code, with a search for lower electronic states, 3 runs (64 to 72 atoms): 20 to 281 s each on 16 vCPUs (AMD EPYC).", "r²SCAN+rVV10 single point on a slab in our DFT code, with a search for lower electronic states, 2 runs (64 to 72 atoms): 148 to 166 s each on 16 vCPUs (AMD EPYC).", "optB88-vdW single point on a slab in our DFT code, with a search for lower electronic states, 2 runs (64 to 72 atoms): 41 to 51 s each on 16 vCPUs (AMD EPYC).", "RPBE single point on a slab in our DFT code, with a search for lower electronic states, 2 runs (64 to 72 atoms): 34 to 45 s each on 16 vCPUs (AMD EPYC).", "searches for saddles and their ends with a learned potential, and not DFT (72 atoms): 22 s on one shared H100.", "rev-vdW-DF2 force constants of an adsorbate by finite differences in our DFT code, 2 runs (72 atoms): 286 to 328 s each on 16 vCPUs (AMD EPYC)."]}